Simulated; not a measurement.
{"formula": "ScCoCuSi2", "space_group": "I-4m2", "property": "magnetocrystalline anisotropy and orbital moments", "method": {"name": "r²SCAN with spin–orbit coupling, in the projected form, by second variation, summed by tetrahedra", "program": "dft", "known_error": "On 20 ferromagnetic metals in our tests, given their measured structures and orders, it had the measured easy direction for 16 and the anisotropy constant within a factor of two for 10, but another order can reverse its sign. r²SCAN has no unique form for spins that can tilt. On 60 random magnets with small cells, in the DFT code but with smearing, older PAW data and coarser k-meshes, the spin–orbit part in its multicollinear form, which we trust less, differed from the projected form's by a median of 21%, and had the other sign for 6. In the projected form, second variation came within 10% of self-consistent runs for 56 of the 58 of those that had both."}, "notes": ["The anisotropy field is 2K/M, the magnetic hardness is √(K/μ₀M²), and the bound on the energy product is for a coercivity as large as that field.", "The anisotropy is for 0 K, and includes the dipolar energy. We haven't tested the orbital moments against measurements.", "The remaining notes are on the crystal's structure and ground state.", "r²SCAN puts the magnetic metals Cr, Fe and Co too low in energy beside many of their compounds, so one that has been made can seem unstable, most of all where that element is among its competing phases.", "r²SCAN can give a metal moments that are too large, or that the real one lacks, and can choose the wrong order."], "structure": {"cell": {"a": 3.778, "c": 9.868}, "sites": [["Sc", "2a", 0, 0, 0], ["Co", "2c", 0, 0.5, 0.25], ["Cu", "2d", 0, 0.5, 0.75], ["Si", "4e", 0, 0, 0.3829]], "relaxed_in": "r²SCAN", "starting_structure": "a calculated one from the Alexandria database"}, "values": {"anisotropy_constant_MJ_per_m3": 0.24, "anisotropy_energy_meV_per_magnetic_atom": 0.11, "easy_axis": "c", "direction_is_clear_of_the_k_point_error": true, "anisotropy_field_T": 2.7, "magnetic_hardness_parameter": 2.4, "bound_on_the_energy_product_kJ_per_m3": 11, "spin_magnetisation_T": 0.23, "orbital_moments_μB": {"spins along c": {"Sc": 0.005, "Co": 0.06, "Cu": 0.005}, "spins along a": {"Sc": 0.008, "Co": 0.045, "Cu": 0.001}}}, "ground_state": {"method": "r²SCAN", "program": "dft", "energy_above_hull_meV_per_atom": 60, "magnetic_order": "ferromagnetic"}, "notes_on_the_results": {"notes": ["Spin–orbit coupling is added to the collinear state by second variation. In r²SCAN the spin moments within atomic spheres are Sc 0.08, Co 1.20, Cu 0.08 μB.", "The easy axis is c. Spins at right angles to it, along a, cost 0.107 meV per magnetic atom more, so K = 0.243 MJ/m³, to within about 0.003 from the k-points and how they are summed.", "In meV per magnetic atom, the energy along a less that along c is made of +0.109 from spin–orbit coupling in second variation with smearing, +0.001 from removing the smearing and −0.002 from the dipolar fields between the atoms (without a sample's shape). Half the change in each element's spin–orbit energy is Sc −0.001, Co +0.103, Cu +0.007, Si −0.001. That splits what two elements cause together equally between them, and would add up to the first part if second order were exact.", "Orbital moments are means over a site's atoms, projected on orthogonalised (Löwdin) atomic orbitals, in second variation, and positive where parallel to the atom's spin.", "The dipolar part is summed over the spin density of the run without spin–orbit coupling. It leaves out each atom's field on itself, taking an atom to be all the points that lie nearest to it. With touching spheres as the atoms, it would be −0.003 meV per magnetic atom, in place of −0.002.", "In its projected form, r²SCAN sees the spin density only along the direction that is being tested, so a tilt of the spins away from that direction has no exchange field.", "The finest k-mesh has 4,096 points. The directions' energies are summed on it by tetrahedra, which have no smearing but converge more slowly with the k-mesh. The density, the spin and orbital moments and the elements' shares have a Gaussian smearing of 0.1 eV. The PAW data and the cutoff, of 561 eV, are the defaults of the DFT code."]}, "run_times": {"this_property": ["r²SCAN single point (5 atoms, 512 k-points, spin-polarised): 11 s on 4 vCPUs (Intel Xeon).", "NumPy and SciPy, dipolar sum over the spin density: 2 s on 4 vCPUs (Intel Xeon).", "r²SCAN single point with force-theorem magnetic anisotropy, continued from the converged state, 2 runs (5 atoms, 512 k-points, spin-polarised): 34 s and 80 s (4,096-point k-mesh for the non-self-consistent bands) on 4 vCPUs (Intel Xeon).", "Together these used 8.5 vCPU-minutes."]}}